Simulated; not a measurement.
{"formula": "Sc2Fe3Al9", "space_group": "C2/c", "property": "Bader charges", "method": {"name": "r²SCAN, with Bader's analysis of the density", "program": "our DFT code", "known_error": "In our tests on over 100 crystals, our DFT code's and VASP's mean charges of an element differed by 0.01 e in the median, and by about 0.3 e at most, in perchlorates, where our DFT code's match a calculation with all the electrons."}, "notes": ["Sites are numbered by element in the order of the structure's list, and are given only where an element's atoms differ by 0.05 e or more.", "A Bader charge is not an oxidation state: in a salt it's usually smaller, and in an alloy it also counts how the atoms share the space.", "Our own script averages the atoms' charges, and gives any maximum of the density on a bond between two like atoms of a non-metal or metalloid to those atoms.", "Electrons between the atoms, as in an electride, count as an atom's unless the density has a maximum there.", "The remaining notes are on the crystal's structure and ground state.", "r²SCAN puts the magnetic metals Cr, Fe and Co too low in energy beside many of their compounds, so one that has been made can seem unstable, most of all where that element is among its competing phases.", "r²SCAN can give a metal moments that are too large, or that the real one lacks, and can choose the wrong order."], "values": {"mean_charges_e": {"Sc": 1.45, "Fe": -3.43, "Al": 0.82}, "charges_of_unlike_sites_e": {"Fe1": -3.32, "Fe2": -3.48, "Al1": 0.66, "Al2": 0.89, "Al3": 0.99, "Al4": 0.63, "Al5": 0.86}, "mean_basin_volumes_Å3": {"Sc": 11.7, "Fe": 27.5, "Al": 11.9}}, "structure": {"cell": {"a": 12.837, "b": 7.259, "c": 10.109, "beta": 115.03}, "sites": [["Sc", "8f", 0.172, 0.0774, 0.2486], ["Fe", "4c", 0.25, 0.25, 0], ["Fe", "8f", 0.0867, 0.2403, 0.5042], ["Al", "4e", 0, 0.3448, 0.25], ["Al", "8f", 0.0586, 0.0806, 0.9253], ["Al", "8f", 0.0991, 0.4136, 0.0505], ["Al", "8f", 0.1101, 0.3122, 0.749], ["Al", "8f", 0.225, 0.4121, 0.4296]], "relaxed_in": "r²SCAN", "starting_structure": "a calculated one from the Alexandria database"}, "ground_state": {"method": "r²SCAN", "program": "our DFT code", "energy_above_hull_meV_per_atom": 59, "magnetic_order": "antiferromagnetic"}, "notes_on_the_results": {"notes": ["The remaining notes are on the crystal's structure and ground state.", "Against the structure on which the magnetic orders were first compared, the lowest one's relaxation shifts atoms by up to 0.05 Å."]}, "run_times": {"this_property": ["Our DFT code, r²SCAN single point with Bader charges (56 atoms, 120 k-points, spin-polarised): 7.6 min on 16 vCPUs (AMD EPYC)."]}}